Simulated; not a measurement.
{"formula": "GeO", "space_group": "P2_12_12_1", "property": "elastic stiffness", "method": {"name": "r²SCAN, from the stresses under strains of about 1% with the atoms relaxed, at 0 K", "program": "dft", "known_error": "In our tests of r²SCAN on semiconductors and insulators without moments, the bulk modulus was typically 6% from the measured one (167 crystals), and the shear modulus 4%, mostly too high (57)."}, "notes": ["The constants are the independent ones, in Voigt's notation, with x along a and y in the plane of a and b.", "The first three moduli are a polycrystal's, as Hill's means of Reuss's and Voigt's bounds, and they give the sound speeds and the Debye temperature. The hydrostatic bulk modulus is a single crystal's, in the limit of zero pressure. The minimum conductivity is Cahill's estimate of what vibrations alone would carry in the same solid fully disordered, at high temperature, and isn't the crystal's.", "An elastically stable crystal can still have unstable vibrations.", "The remaining notes are on the crystal's structure and ground state.", "The gap in r²SCAN is typically 20 to 30% too narrow, by our tests."], "caution": "The crystal's structure or ground state is in some doubt; see the notes after the results.", "structure": {"cell": {"a": 4.622, "b": 5.033, "c": 10.605}, "sites": [["Ge", "4a", 0.1152, 0.0017, 0.4859], ["Ge", "4a", 0.2163, 0.7164, 0.7533], ["O", "4a", 0.013, 0.5307, 0.1889], ["O", "4a", 0.2127, 0.6589, 0.9364]], "relaxed_in": "r²SCAN", "starting_structure": "a calculated one from the Alexandria database"}, "values": {"bulk_modulus_GPa": 30.0, "shear_modulus_GPa": 19.0, "young_modulus_GPa": 47.2, "poisson_ratio": 0.24, "elastically_stable": true, "elastic_constants_GPa": {"C11": 55.4, "C12": 7.7, "C13": 13.2, "C22": 42.4, "C23": 31.8, "C33": 89.2, "C44": 30.7, "C55": 8.2, "C66": 24.8}, "density_g_per_cm3": 4.77, "hydrostatic_bulk_modulus_GPa": 27.5, "bulk_modulus_bounds_GPa": [27.5, 32.5], "shear_modulus_bounds_GPa": [16.4, 21.7], "universal_anisotropy_index": 1.8, "bulk_over_shear_modulus": 1.58, "young_moduli_along_x_y_z_GPa": [53.2, 30.9, 64.3], "linear_compressibilities_along_x_y_z_per_TPa": [14.9, 19.3, 2.14], "longitudinal_sound_speed_km_per_s": 3.41, "transverse_sound_speed_km_per_s": 2.0, "mean_sound_speed_km_per_s": 2.21, "debye_temperature_K": 265, "minimum_lattice_thermal_conductivity_W_per_m_K": 0.66}, "ground_state": {"method": "r²SCAN", "program": "dft", "energy_above_hull_meV_per_atom": 190, "magnetic_order": "none"}, "notes_on_the_results": {"notes": ["The remaining notes are on the crystal's structure and ground state.", "Another structure of this formula, one built by analogy with a form of PbO, in space group Pca2_1, whose strongest bonds, judged by their lengths, form layers, lies 47 meV per atom below the crystal."]}, "run_times": {"this_property": ["r²SCAN relaxation in a fixed cell for the elastic constants, 7 runs (16 atoms, 80 k-points): from 12 s (2 steps) to 82 s (6 steps) on 4 vCPUs, summing to 6.6 min."]}}